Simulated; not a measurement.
{"formula": "Mn(O2)F4", "space_group": "P-1", "property": "magnetic moments under pressure", "method": {"name": "r²SCAN+rVV10, from cells of slightly less and more volume with the shape and atoms relaxed, at 0 K", "program": "dft", "known_error": "In our tests of r²SCAN on three strongly magnetic metals, the net moment's fall with pressure was within 12% of the measured one in two of them, but three times too small in YFe₂, and in 29 crystals whose d ln m/d ln V was 1 or more, another meta-GGA found no magnetic order in half, and typically differed by a factor of two in the rest."}, "notes": ["Its molecules, chains or layers are only weakly bound to one another, so the modulus, and any slope per GPa, is rough.", "The remaining notes are on the crystal's structure and ground state.", "A non-collinear magnetic order, of which none was calculated, may be lower.", "r²SCAN+rVV10 can give a metal moments that are too large, or that the real one lacks, and can choose the wrong order."], "caution": "The crystal's structure or ground state is in some doubt; see the notes after the results.", "structure": {"cell": {"a": 2.995, "b": 4.758, "c": 6.692, "alpha": 78.98, "beta": 87.16, "gamma": 69.77}, "sites": [["Mn", "1a", 0, 0, 0], ["O", "2i", 0.1639, 0.4347, 0.4544], ["F", "2i", 0.0623, 0.9374, 0.7495], ["F", "2i", 0.3612, 0.2679, 0.937]], "relaxed_in": "r²SCAN+rVV10", "starting_structure": "a calculated one from the Alexandria database"}, "values": {"log_moment_slope_with_log_volume": 0.01, "hydrostatic_bulk_modulus_GPa": 16.5}, "ground_state": {"method": "r²SCAN+rVV10", "program": "dft", "energy_above_hull_meV_per_atom": 77, "magnetic_order": "ferromagnetic", "kind_of_order_is_decided_in_this_method": false}, "notes_on_the_results": {"notes": ["With 2% less and more volume (steps of 0.02 in ln V), and the shape and atoms relaxed, in the same magnetic order, the pressure changes by +0.37 and −0.29 GPa, which is a bulk modulus of 16.5 GPa. Each 1% of volume changes a by 0.01%, b by 0.24% and c by 0.70%, and the angles too.", "The integral of the spin density's size, which is 0.75 μB per atom, changes by −0.03% when squeezed and by +0.03% when stretched, so d ln m/d ln V is 0.01. The net moment doesn't change.", "The remaining notes are on the crystal's structure and ground state.", "The magnetic order is undecided, since the lowest states are too close to rank with confidence.", "The crystal's O₂ or O₃ groups have unpaired electrons, which r²SCAN+rVV10 spreads into a band. The superoxides of K, Rb and Cs are really insulators (Kováčik et al., 2012, arXiv:1206.1423), and this crystal may well be one too."]}, "run_times": {"this_property": ["r²SCAN+rVV10 relaxation in a fixed cell, 11 runs (7 atoms, 1,152 k-points, spin-polarised): from 28 s (2 steps) to 64 s (5 steps) on 16 vCPUs (AMD EPYC), summing to 7.7 min."]}}